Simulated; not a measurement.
{"title": "Dissociative adsorption, on bare Au(111): WCl₅ dissociates at its bond to Cl", "sort": "dissociative adsorption", "process": "Steps of this sort occur in chemical vapour and atomic layer deposition. These molecules and this surface are one of many combinations that were calculated for comparison, and need not be a working process.", "equation": "WCl₅ → WCl₄* + Cl*", "notation": "A star marks what is bound to the surface.", "surface": "bare Au(111)", "molecules": ["WCl₅, tungsten pentachloride"], "series": [{"series": "on several surfaces: WCl₅ dissociates at its bond to Cl", "what_changes": "the surface", "here": "bare Au(111)"}, {"series": "on bare Au(111): MCl₅ dissociates at its bond to Cl", "what_changes": "the central atom M", "here": "W"}], "method": {"slab": "The slab was cut from the bulk crystal, with 4 atomic layers. The lowest 2 are held at the bulk's places. The cell has r²SCAN+rVV10's own lattice constants. The slab lacks the real face's herringbone reconstruction. For this record DFT relaxed all but the 32 held atoms of the slab's 64 (Au₆₄), in a periodic cell of 11.60 by 11.60 Å at 120° (1.16 nm²) that is 25 Å high.", "dft": "Plane-wave PAW DFT in our DFT code, with a cutoff of 510 eV (around which the plane waves fade out), a 4×4 mesh of k-points shifted from Γ by 0.5 and 0.5 of a step, Gaussian smearing of 0.2 eV and a dipole correction. Each gas is one molecule in a box, at the same cutoff. Structures were converged on r²SCAN+rVV10's own forces, to 0.03 eV/Å unless a doubt says otherwise, by our optimiser, in which a learned potential only chooses the next point. Each energy is then a single point with a search for lower electronic states, magnetic ones included. The values in rev-vdW-DF2 and RPBE are such single points on r²SCAN+rVV10's structures, and not those methods' own minima or saddles. RPBE has no dispersion term, so can put a state that dispersion binds, as it does a large adsorbed molecule, far too high. The values on a finer k-mesh are single points on the same structures.", "search": "Paths were searched with the potential PET-MAD (PET-MAD-S 1.6, learned from r²SCAN without spin), with D3(BJ) added. From 6 choices of reacting atoms it relaxed 221 poses with the bonds half made, tried to climb from 33 of them to saddles, and drove the bonds from 20 other starts, and found 16 paths, repeats included. The choices were of these sorts: over one Au atom; with the molecule's W brought to an Au atom bonded to nine Au, and its Cl to an Au atom bonded to nine Au; with only the ligand brought to an Au atom bonded to nine Au. A second learned potential made 159 further searches for saddles and relaxed 200 poses of the adsorbed gas. 9 of the lowest paths were then tried in DFT. The record gives one that runs downhill from the gas if there is one, and otherwise the lowest, preferring those without side reactions. Each saddle has a negative curvature in DFT, and was followed down on both sides. A lower path, or another reaction altogether, may exist. Any barrier between the gas and the path's start wasn't searched for in DFT.", "zero_point_terms": "They are harmonic, from the vibrations of 7 atoms at and around the reacting bonds, with all the others held. Each is for r²SCAN+rVV10's own states, and needn't suit a method whose value is between others.", "warnings": "The optimiser's points go through the program's interface for dynamics, which can warn of a trajectory's energy whenever the search jumps to an unrelated structure. A real change of electronic state at a given structure shows against its single point, and is then listed as a doubt."}, "known_errors": ["This sort of step missed our check against measurements. Against 10 barriers from the gas to the dissociation of H₂, CH₄ and NH₃ on elemental metals, derived from experiments, r²SCAN+rVV10 was off by 0.34 eV on average (55% of their mean size), and too low in 9. Of 24 differences over 0.3 eV between those cases, r²SCAN+rVV10 had the right sign in 24, and was off by 0.26 eV (35%) on average. Most of the references are for a rigid face, where ours relaxes. That of H₂ on Ru is on the way in from the gas, where ours is a later saddle. No precursor was checked.", "In 97 random steps of this kind, searched with one potential, a second search with twice the tries found a path more than 0.1 eV lower, or one with no barrier, in 16, where barriers averaged 0.9 eV. Three slower ones hadn't ended, and neither search can find a mechanism that wasn't among its routes.", "On our structures, mostly of non-metals, VASP's single points repeated 133 of r²SCAN+rVV10's barriers to 0.008 eV on average (1% of their mean size), and 159 reaction energies to 0.012 eV (1%). A finer k-mesh moved such values by under 0.01 eV on average (under 1%), and by 0.17 eV at most.", "Energies are electronic ones, extrapolated to no smearing, with no zero-point, thermal or entropy terms and no spin–orbit coupling. They hold for this slab and coverage, and the slab's size wasn't varied for this case."], "reacting_bonds": {"site_and_mechanism": "with only the ligand brought to an Au atom bonded to nine Au", "bonds_to_break": ["W65–Cl67"], "pairs_that_the_search_drew_together": ["Cl67–Au64"]}, "outcome": "One saddle was found on the path.", "values": [{"quantity": "barrier", "definition": "The energy of the saddle less that of the path's start.", "eV": {"r²SCAN+rVV10": 0.48, "rev-vdW-DF2": 0.59, "RPBE": 0.64, "r²SCAN+rVV10 on a finer k-mesh": 0.52}, "agreement": "The slab's 2 methods with dispersion span 0.11 eV, or 23% of r²SCAN+rVV10's value.", "zero_point_term_to_add_eV": {"r²SCAN+rVV10": 0.0}}, {"quantity": "saddle's energy from the gas", "definition": "The energy of the saddle less that of the reactants apart. It's negative where the saddle lies below the gas's level.", "eV": {"r²SCAN+rVV10": -0.75, "rev-vdW-DF2": -0.21, "RPBE": 1.68, "r²SCAN+rVV10 on a finer k-mesh": -0.66}, "agreement": "The slab's 2 methods with dispersion agree on the sign, and span 0.54 eV, or 72% of r²SCAN+rVV10's value. RPBE, without dispersion, has the opposite sign to r²SCAN+rVV10.", "zero_point_term_to_add_eV": {"r²SCAN+rVV10": 0.0}}, {"quantity": "reverse barrier", "definition": "The energy of the saddle less that of the path's end.", "eV": {"r²SCAN+rVV10": 0.24, "rev-vdW-DF2": 0.31, "RPBE": 0.32, "r²SCAN+rVV10 on a finer k-mesh": 0.22}, "agreement": "The slab's 2 methods with dispersion span 0.07 eV, or 29% of r²SCAN+rVV10's value.", "zero_point_term_to_add_eV": {"r²SCAN+rVV10": 0.0}}, {"quantity": "largest rise", "definition": "Each method's own largest rise from one state to a later one, between the reactants and the products, among the states that it calculated. In r²SCAN+rVV10 it's from the path's start to the saddle.", "eV": {"r²SCAN+rVV10": 0.48, "rev-vdW-DF2": 0.59, "RPBE": 1.68, "r²SCAN+rVV10 on a finer k-mesh": 0.52}, "agreement": "The slab's 2 methods with dispersion span 0.11 eV, or 23% of r²SCAN+rVV10's value.", "zero_point_term_to_add_eV": {"r²SCAN+rVV10": 0.0}}, {"quantity": "adsorption energy", "definition": "The energy of the path's start less that of the reactants apart. It's negative where the gas binds, before it reacts. Only places near the reacting sites were searched.", "eV": {"r²SCAN+rVV10": -1.23, "rev-vdW-DF2": -0.8, "RPBE": 1.04, "r²SCAN+rVV10 on a finer k-mesh": -1.18}, "agreement": "The slab's 2 methods with dispersion agree on the sign, and span 0.43 eV, or 35% of r²SCAN+rVV10's value. RPBE, without dispersion, has the opposite sign to r²SCAN+rVV10.", "zero_point_term_to_add_eV": {"r²SCAN+rVV10": 0.0}}, {"quantity": "reaction energy", "definition": "The energy of the path's end less that of the reactants apart. It's negative where the step releases energy. The product is the minimum in which this path ends, and may not be the lowest.", "eV": {"r²SCAN+rVV10": -0.99, "rev-vdW-DF2": -0.52, "RPBE": 1.36, "r²SCAN+rVV10 on a finer k-mesh": -0.88}, "agreement": "The slab's 2 methods with dispersion agree on the sign, and span 0.47 eV, or 47% of r²SCAN+rVV10's value. RPBE, without dispersion, has the opposite sign to r²SCAN+rVV10.", "zero_point_term_to_add_eV": {"r²SCAN+rVV10": -0.01}}, {"quantity": "reaction energy to the lowest product found", "definition": "The same equation's energy, to the lowest product of a separate search over sites and conformers, which a learned potential proposed and DFT relaxed. No path to that product was calculated. This case's series take this value. Its route or site, before it relaxed: with the molecule's W brought to an Au atom bonded to nine Au, and its Cl to an Au atom bonded to nine Au. In it Au63 is bonded to Cl66, Au51, Au35, Au52, Au62, Au47, Au46 and Au64; W65 is bonded to Cl68, Cl70, Cl67, Cl69, Au49 and Au52; Cl66 is bonded to Au58, Au63 and Au59. It's the lower of the two in r²SCAN+rVV10, but in RPBE the product of the plain reaction energy lies lower.", "eV": {"r²SCAN+rVV10": -1.04, "rev-vdW-DF2": -0.53, "RPBE": 1.39, "r²SCAN+rVV10 on a finer k-mesh": -0.94}, "agreement": "The slab's 2 methods with dispersion agree on the sign, and span 0.51 eV, or 49% of r²SCAN+rVV10's value. RPBE, without dispersion, has the opposite sign to r²SCAN+rVV10."}], "rate_constants": {"about": "log₁₀ of rates in s⁻¹ over one saddle at one site, by harmonic transition-state theory. Each takes its method's energies, and r²SCAN+rVV10's quantum vibrations of the atoms that the zero-point terms cover, with those under 50 cm⁻¹ raised to that. The spread is that of the methods with dispersion. It isn't the whole error, since tunnelling, other paths, anharmonic motion and the other atoms' entropy are left out. None is given where a barrier is too low for the theory, or from a molecule that the method binds by under 3kT. They haven't been checked against measurements, and aren't rates of growth or etching.", "tables": [{"of": "From the gas over the saddle. It's for a free site and an ideal gas at 1 Torr, and holds while adsorbed molecules mostly desorb again. None is given where they would mostly fill the site.", "rates": [{"celsius": 100, "log10_per_second": {"r²SCAN+rVV10": null, "rev-vdW-DF2": 1.8, "RPBE": -23.8}}, {"celsius": 200, "log10_per_second": {"r²SCAN+rVV10": null, "rev-vdW-DF2": 1.4, "RPBE": -18.8}}, {"celsius": 300, "log10_per_second": {"r²SCAN+rVV10": null, "rev-vdW-DF2": 1.1, "RPBE": -15.5}}, {"celsius": 400, "log10_per_second": {"r²SCAN+rVV10": null, "rev-vdW-DF2": 1.0, "RPBE": -13.2}}]}, {"of": "From the path's start over the saddle. The molecule can desorb instead, so this doesn't rank gases by how readily they react.", "rates": [{"celsius": 100, "log10_per_second": {"r²SCAN+rVV10": 5.7, "rev-vdW-DF2": 4.3, "RPBE": null}, "spread_in_decades": 1.4}, {"celsius": 200, "log10_per_second": {"r²SCAN+rVV10": 7.1, "rev-vdW-DF2": 6.0, "RPBE": null}, "spread_in_decades": 1.1}, {"celsius": 300, "log10_per_second": {"r²SCAN+rVV10": 8.0, "rev-vdW-DF2": 7.1, "RPBE": null}, "spread_in_decades": 0.9}, {"celsius": 400, "log10_per_second": {"r²SCAN+rVV10": 8.6, "rev-vdW-DF2": 7.8, "RPBE": null}, "spread_in_decades": 0.8}]}, {"of": "Backwards from the path's end over the saddle.", "rates": [{"celsius": 100, "log10_per_second": {"r²SCAN+rVV10": 8.8, "rev-vdW-DF2": 7.9, "RPBE": 7.8}, "spread_in_decades": 0.9}, {"celsius": 200, "log10_per_second": {"r²SCAN+rVV10": 9.5, "rev-vdW-DF2": 8.8, "RPBE": 8.7}, "spread_in_decades": 0.7}, {"celsius": 300, "log10_per_second": {"r²SCAN+rVV10": 10.0, "rev-vdW-DF2": 9.4, "RPBE": 9.3}, "spread_in_decades": 0.6}, {"celsius": 400, "log10_per_second": {"r²SCAN+rVV10": 10.3, "rev-vdW-DF2": 9.8, "RPBE": 9.7}, "spread_in_decades": 0.5}]}]}, "states": {"about": "All of these are r²SCAN+rVV10's, unless a key names another method. An atom's number is its place in the cell, and a bonded neighbour is any atom within about 1.3 times the sum of the covalent radii, which at a saddle can be a mere contact. Energies count from the surface before the step, with any arriving gas far away. An imaginary wavenumber is from DFT's curvature along a direction that the optimiser's model gave, so its size is a lower limit. Atoms' moments are Hirshfeld's. Where a molecule has no bound empty level, its LUMO is a state of its box. A d band's centre is taken from 10 eV below the Fermi level to 5 eV above. The dipole is the whole cell's, and is positive where its positive end is on top.", "in_order": [{"state": "the surface before the step", "is": "a minimum", "bonded_neighbours_Å": {"Au64": "9 Au at 2.90 to 2.92"}, "bader_charges_e": {"Au64": -0.03}, "work_function_eV": 5.26, "d_band_centres_from_the_fermi_level_eV": {"Au64": -3.67}, "dipole_e_Å": -0.01}, {"state": "the arriving gas", "is": "a molecule of WCl₅", "lengths_Å": {"W65–Cl67": 2.24}, "bonded_neighbours_Å": {"W65": "Cl70 2.23, Cl69 2.23, Cl67 2.24, Cl68 2.31, Cl66 2.31", "Cl67": "W65 2.24"}, "bader_charges_e": {"W65": 2.25, "Cl67": -0.43}, "moments_muB": {"molecule": 1.0, "W65": 0.74}, "homo_lumo_gap_eV": {"r²SCAN+rVV10": 0.53}}, {"state": "the path's start", "is": "a minimum", "energy_eV": -1.23, "lengths_Å": {"W65–Cl67": 2.45, "Cl67–Au64": 2.86}, "bonded_neighbours_Å": {"Au64": "9 Au at 2.83 to 3.05", "W65": "Cl70 2.26, Cl69 2.29, Cl68 2.37, Cl66 2.37, Cl67 2.45, Au52 2.78", "Cl67": "W65 2.45, Au63 2.77"}, "bader_charges_e": {"Au64": 0.05, "W65": 2.03, "Cl67": -0.5, "sum over the atoms from the gas": -0.41}, "moments_muB": {"cell": 1.65, "Au64": 0.01, "W65": 1.27, "Cl67": 0.04}, "work_function_eV": 5.67, "dipole_e_Å": -0.26, "other_bonds_since_the_reactants": "Au49–Cl66, Au51–Cl68, Au52–W65 and Au63–Cl67 formed"}, {"state": "the saddle", "is": "a saddle", "energy_eV": -0.75, "lengths_Å": {"W65–Cl67": 3.5, "Cl67–Au64": 2.58}, "imaginary_wavenumber_per_cm": 63, "bonded_neighbours_Å": {"Au64": "Cl67 2.58, 8 Au at 2.82 to 3.05", "W65": "Cl70 2.24, Cl69 2.27, Cl68 2.36, Cl66 2.40, Au52 2.67", "Cl67": "Au64 2.58, Au63 2.59"}, "bader_charges_e": {"Au64": 0.09, "W65": 1.88, "Cl67": -0.45, "sum over the atoms from the gas": -0.49}, "moments_muB": {"cell": 1.79, "Au64": 0.0, "W65": 1.38, "Cl67": 0.0}, "work_function_eV": 5.61, "dipole_e_Å": -0.22, "other_bonds_since_the_reactants": "Au51–Cl68, Au52–W65, Au53–Cl66 and Au63–Cl67 formed"}, {"state": "the path's end", "is": "a minimum", "energy_eV": -0.99, "lengths_Å": {"W65–Cl67": 5.59, "Cl67–Au64": 3.88}, "bonded_neighbours_Å": {"Au64": "9 Au at 2.84 to 2.95", "W65": "Cl69 2.25, Cl70 2.26, Cl66 2.36, Cl68 2.37, Au56 2.71, Au52 2.87", "Cl67": "Au63 2.60, Au58 2.65, Au59 2.68"}, "bader_charges_e": {"Au64": -0.01, "W65": 1.9, "Cl67": -0.42, "sum over the atoms from the gas": -0.44}, "moments_muB": {"cell": 1.35, "Au64": 0.0, "W65": 1.09, "Cl67": 0.0}, "work_function_eV": 5.51, "dipole_e_Å": -0.16, "other_bonds_since_the_reactants": "Au51–Cl68, Au52–W65, Au53–Cl66, Au56–W65, Au58–Cl67, Au59–Cl67 and Au63–Cl67 formed"}]}, "structures": {"about": "Positions in Å of the reacting groups and the atoms that hold them, with the vacuum along +z. The slab is periodic in its plane, so two bonded atoms may be printed a cell apart. The minima and saddles are r²SCAN+rVV10's.", "the path's start": "Au49 -0.04 6.72 13.12; Au51 2.90 1.64 13.13; Au52 1.50 4.22 13.11; Au53 2.92 6.73 13.08; Au56 4.39 4.19 13.07; Au58 4.32 9.19 13.11; Au59 -2.96 1.65 13.06; Au63 -0.03 1.60 13.07; Au64 -1.55 4.21 13.06; W65 1.53 4.25 15.89; Cl66 0.30 6.27 15.78; Cl67 -0.50 2.98 15.42; Cl68 2.81 2.26 15.78; Cl69 3.47 5.47 15.91; Cl70 0.99 3.91 18.06", "the saddle": "Au49 -0.07 6.73 13.08; Au51 2.90 1.60 13.10; Au52 1.49 4.23 13.17; Au53 2.91 6.76 13.09; Au56 4.38 4.18 13.08; Au58 4.30 9.18 13.09; Au59 -2.99 1.64 13.05; Au63 -0.03 1.54 13.08; Au64 -1.56 4.27 13.10; W65 2.31 4.17 15.71; Cl66 2.18 6.57 15.67; Cl67 -0.88 2.85 15.15; Cl68 2.54 1.82 15.73; Cl69 4.56 4.37 15.96; Cl70 1.07 4.19 17.57", "the path's end": "Au49 -0.05 6.71 13.12; Au51 2.96 1.57 13.08; Au52 1.48 4.27 13.19; Au53 2.83 6.75 13.07; Au56 4.34 4.20 13.20; Au58 4.37 9.10 13.07; Au59 -3.01 1.76 13.10; Au63 0.12 1.77 13.06; Au64 -1.47 4.22 13.07; W65 3.06 4.25 15.59; Cl66 3.21 6.59 15.75; Cl67 -1.35 0.86 15.00; Cl68 2.86 1.89 15.71; Cl69 5.05 4.07 16.62; Cl70 0.95 4.38 16.40"}, "run_times": ["search for the step's paths with the learned potential PET-MAD and D3(BJ) (70 atoms): 1,647 s on 16 vCPUs (Intel Xeon).", "first guesses at the step's saddles with the learned potential PET-MAD and D3(BJ) (70 atoms): 259 s on 16 vCPUs (AMD EPYC).", "searches for saddles and their ends with a learned potential, and not DFT, 3 runs (70 atoms): 23 to 54 s each on one shared H100.", "turning groups about their bonds, with no energies: 4 s on 4 vCPUs (AMD EPYC).", "relaxations with a learned potential, and not DFT, 2 runs (70 atoms): 20 to 44 s each on one shared H100.", "checks of the proposed structures with the learned potential PET-MAD and D3(BJ), 2 runs (70 atoms): 23 to 198 s each on 8 vCPUs (AMD EPYC).", "r²SCAN+rVV10 relaxation in our DFT code, with the learned potential PET-MAD choosing the steps (64 atoms): 105 s on 16 vCPUs (AMD EPYC).", "r²SCAN+rVV10 single point in our DFT code, with a search for lower electronic states (64 atoms): 550 s on 16 vCPUs (AMD EPYC).", "r²SCAN+rVV10 relaxation of a molecule in our DFT code, with the learned potential PET-MAD choosing the steps (6 atoms): 114 s on 8 vCPUs (AMD EPYC).", "r²SCAN+rVV10 single point of a molecule in our DFT code, with a search for lower electronic states, 2 runs (6 atoms): 55 to 111 s each on 8 vCPUs (AMD EPYC, Intel Xeon).", "r²SCAN+rVV10 search for saddles and their ends in our DFT code, with the learned potential PET-MAD choosing the steps (70 atoms): 8,384 s on 32 vCPUs (AMD EPYC).", "r²SCAN+rVV10 single point in our DFT code, with a search for lower electronic states, 12 runs (64 to 70 atoms): 349 to 1,690 s each on 32 vCPUs (AMD EPYC, Intel Xeon).", "r²SCAN+rVV10 relaxation in our DFT code, with the learned potential PET-MAD choosing the steps, 8 runs (70 atoms): 443 to 2,160 s each on 32 vCPUs (AMD EPYC, Intel Xeon).", "search for the lowest product with the learned potential PET-MAD and D3(BJ) (70 atoms): 330 s on 16 vCPUs (AMD EPYC).", "rev-vdW-DF2 single point in our DFT code, with a search for lower electronic states (70 atoms): 251 s on 32 vCPUs (AMD EPYC).", "RPBE single point in our DFT code, with a search for lower electronic states (70 atoms): 616 s on 32 vCPUs (Intel Xeon).", "r²SCAN+rVV10 single point in our DFT code, with a search for lower electronic states (70 atoms): 627 s on 60 vCPUs (AMD EPYC).", "rev-vdW-DF2 single point of a molecule in our DFT code, with a search for lower electronic states (6 atoms): 60 s on 8 vCPUs (AMD EPYC).", "RPBE single point of a molecule in our DFT code, with a search for lower electronic states (6 atoms): 35 s on 8 vCPUs (AMD EPYC).", "rev-vdW-DF2 single point in our DFT code, with a search for lower electronic states (64 atoms): 309 s on 16 vCPUs (AMD EPYC).", "RPBE single point in our DFT code, with a search for lower electronic states (64 atoms): 490 s on 16 vCPUs (AMD EPYC).", "rev-vdW-DF2 single points on 3 structures in our DFT code, with a search for lower electronic states (70 atoms): 1,125 s on 32 vCPUs (AMD EPYC).", "RPBE single points on 3 structures in our DFT code, with a search for lower electronic states (70 atoms): 1,601 s on 32 vCPUs (Intel Xeon).", "r²SCAN+rVV10 single points on 3 structures in our DFT code, with a search for lower electronic states (70 atoms): 2,140 s on 60 vCPUs (AMD EPYC).", "r²SCAN+rVV10 force constants by finite differences in our DFT code, 3 runs (70 atoms): 2,034 to 6,325 s each on 32 vCPUs (AMD EPYC, Intel Xeon).", "r²SCAN+rVV10 force constants by finite differences in our DFT code (6 atoms): 316 s on 8 vCPUs (AMD EPYC).", "r²SCAN+rVV10 force constants by finite differences in our DFT code (64 atoms): 379 s on 16 vCPUs (Intel Xeon)."]}